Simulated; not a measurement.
{"formula": "V(SO4)2", "space_group": "P1", "property": "electric field gradients and quadrupole couplings", "method": {"name": "r²SCAN+U (U = 1 eV on V)", "program": "dft", "known_error": "In our tests on 74 crystals, none a known magnet or with a U, 83 quadrupole couplings lay typically 10% from the measured ones, but small ones can be far off, and in four salts with nearly degenerate d orbitals Fe's Mössbauer splittings were mostly 1.6 to 3 times too large."}, "notes": ["The gradients are for atoms at rest. Vzz is the tensor's principal value of largest size. A coupling is the size of eQVzz/h, for the isotope's tabulated quadrupole moment Q (Stone, IAEA, INDC(NDS)-0833, 2021). A site's number counts its element's sites in the structure's order.", "The gradients are those of the magnetic state, whose order, uneven filling of the orbitals or slight distortion can give a site a gradient or an asymmetry that the structure's symmetry forbids. Where it makes a site's atoms differ, the largest is given. An NQR line leaves out the hyperfine field of that order, which would split it.", "The remaining notes are on the crystal's structure and ground state.", "r²SCAN+U can choose the wrong magnetic order, or give one to a crystal that really has none.", "A U can give moments to a compound with one d electron that really has none, as it does the metal SrVO₃, and VO₂, whose ions really pair.", "With a U, an order of the d orbitals can distort a crystal far more than it really does."], "caution": "Some of these results are doubtful; see the notes after them.", "structure": {"cell": {"a": 8.161, "b": 8.216, "c": 8.699, "alpha": 117.21, "beta": 90.6, "gamma": 119.67}, "sites": [["V", "1a", 0, 0, 0], ["V", "1a", 0.1926, 0.4248, 0.6232], ["V", "1a", 0.4939, 0.9918, 0.4883], ["S", "1a", 0.1074, 0.4914, 0.3037], ["S", "1a", 0.3066, 0.2103, 0.8011], ["S", "1a", 0.3687, 0.1959, 0.3062], ["S", "1a", 0.5879, 0.9146, 0.8116], ["S", "1a", 0.8207, 0.9457, 0.3181], ["S", "1a", 0.8854, 0.5031, 0.818], ["O", "1a", 0.0828, 0.5624, 0.7806], ["O", "1a", 0.1383, 0.3233, 0.1671], ["O", "1a", 0.1564, 0.055, 0.8521], ["O", "1a", 0.1916, 0.0081, 0.1381], ["O", "1a", 0.1973, 0.2925, 0.7522], ["O", "1a", 0.2001, 0.5433, 0.4879], ["O", "1a", 0.2446, 0.7014, 0.3137], ["O", "1a", 0.2897, 0.2608, 0.4588], ["O", "1a", 0.322, 0.0609, 0.6314], ["O", "1a", 0.4491, 0.0789, 0.3386], ["O", "1a", 0.474, 0.6772, 0.7536], ["O", "1a", 0.4859, 0.3873, 0.9435], ["O", "1a", 0.5126, 0.37, 0.2885], ["O", "1a", 0.5255, 0.0385, 0.9382], ["O", "1a", 0.5589, 0.9151, 0.6351], ["O", "1a", 0.6109, 0.8628, 0.3151], ["O", "1a", 0.722, 0.3041, 0.6504], ["O", "1a", 0.8004, 0.0025, 0.8658], ["O", "1a", 0.8334, 0.9501, 0.1457], ["O", "1a", 0.8674, 0.6859, 0.8388], ["O", "1a", 0.8847, 0.484, 0.9718], ["O", "1a", 0.8868, 0.8229, 0.3344], ["O", "1a", 0.9074, 0.4221, 0.2791], ["O", "1a", 0.9323, 0.184, 0.469]], "relaxed_in": "r²SCAN+U (U = 1 eV on V)", "starting_structure": "a calculated one from the Materials Project"}, "values": {"sites": {"V1": {"Vzz_1e21_V_per_m2": 7.65, "asymmetry": 0.2, "Vzz_axis": "towards a neighbouring O", "isotope": "51V", "quadrupole_coupling_size_MHz": 9.62, "highest_NQR_line_MHz": 2.05}, "V2": {"Vzz_1e21_V_per_m2": 7.51, "asymmetry": 0.25, "Vzz_axis": "at 24° to its shortest bond (to O)", "isotope": "51V", "quadrupole_coupling_size_MHz": 9.44, "highest_NQR_line_MHz": 2.01}, "V3": {"Vzz_1e21_V_per_m2": 3.71, "asymmetry": 0.27, "Vzz_axis": "towards a neighbouring O", "isotope": "51V", "quadrupole_coupling_size_MHz": 4.67, "highest_NQR_line_MHz": 0.992}, "S1": {"Vzz_1e21_V_per_m2": -5.58, "asymmetry": 0.76, "isotope": "33S", "quadrupole_coupling_size_MHz": 9.37, "highest_NQR_line_MHz": 5.12}, "S2": {"Vzz_1e21_V_per_m2": -5.02, "asymmetry": 0.33, "isotope": "33S", "quadrupole_coupling_size_MHz": 8.42, "highest_NQR_line_MHz": 4.28}, "S3": {"Vzz_1e21_V_per_m2": -5.4, "asymmetry": 0.24, "isotope": "33S", "quadrupole_coupling_size_MHz": 9.06, "highest_NQR_line_MHz": 4.57}, "S4": {"Vzz_1e21_V_per_m2": -5.53, "asymmetry": 0.89, "isotope": "33S", "quadrupole_coupling_size_MHz": 9.28, "highest_NQR_line_MHz": 5.22}, "S5": {"Vzz_1e21_V_per_m2": -5.25, "asymmetry": 0.48, "isotope": "33S", "quadrupole_coupling_size_MHz": 8.81, "highest_NQR_line_MHz": 4.57}, "S6": {"Vzz_1e21_V_per_m2": -4.92, "asymmetry": 0.35, "isotope": "33S", "quadrupole_coupling_size_MHz": 8.25, "highest_NQR_line_MHz": 4.21}, "O1": {"Vzz_1e21_V_per_m2": 14.0, "asymmetry": 0.13, "isotope": "17O", "quadrupole_coupling_size_MHz": 8.68, "highest_NQR_line_MHz": 2.6}, "O2": {"Vzz_1e21_V_per_m2": 14.4, "asymmetry": 0.18, "isotope": "17O", "quadrupole_coupling_size_MHz": 8.94, "highest_NQR_line_MHz": 2.66}, "O3": {"Vzz_1e21_V_per_m2": 14.3, "asymmetry": 0.06, "isotope": "17O", "quadrupole_coupling_size_MHz": 8.82, "highest_NQR_line_MHz": 2.65}, "O4": {"Vzz_1e21_V_per_m2": 14.0, "asymmetry": 0.2, "isotope": "17O", "quadrupole_coupling_size_MHz": 8.65, "highest_NQR_line_MHz": 2.58}, "O5": {"Vzz_1e21_V_per_m2": 13.9, "asymmetry": 0.14, "isotope": "17O", "quadrupole_coupling_size_MHz": 8.63, "highest_NQR_line_MHz": 2.58}, "O6": {"Vzz_1e21_V_per_m2": 13.6, "asymmetry": 0.18, "isotope": "17O", "quadrupole_coupling_size_MHz": 8.42, "highest_NQR_line_MHz": 2.51}, "O7": {"Vzz_1e21_V_per_m2": 14.6, "asymmetry": 0.31, "isotope": "17O", "quadrupole_coupling_size_MHz": 9.02, "highest_NQR_line_MHz": 2.66}, "O8": {"Vzz_1e21_V_per_m2": 14.5, "asymmetry": 0.18, "isotope": "17O", "quadrupole_coupling_size_MHz": 8.99, "highest_NQR_line_MHz": 2.68}, "O9": {"Vzz_1e21_V_per_m2": 14.8, "asymmetry": 0.08, "isotope": "17O", "quadrupole_coupling_size_MHz": 9.13, "highest_NQR_line_MHz": 2.74}, "O10": {"Vzz_1e21_V_per_m2": 13.8, "asymmetry": 0.1, "isotope": "17O", "quadrupole_coupling_size_MHz": 8.54, "highest_NQR_line_MHz": 2.56}, "O11": {"Vzz_1e21_V_per_m2": 14.0, "asymmetry": 0.28, "isotope": "17O", "quadrupole_coupling_size_MHz": 8.68, "highest_NQR_line_MHz": 2.56}, "O12": {"Vzz_1e21_V_per_m2": 11.3, "asymmetry": 0.14, "isotope": "17O", "quadrupole_coupling_size_MHz": 6.97, "highest_NQR_line_MHz": 2.08}, "O13": {"Vzz_1e21_V_per_m2": 11.1, "asymmetry": 0.08, "isotope": "17O", "quadrupole_coupling_size_MHz": 6.87, "highest_NQR_line_MHz": 2.06}, "O14": {"Vzz_1e21_V_per_m2": 11.3, "asymmetry": 0.22, "isotope": "17O", "quadrupole_coupling_size_MHz": 6.98, "highest_NQR_line_MHz": 2.07}, "O15": {"Vzz_1e21_V_per_m2": 13.6, "asymmetry": 0.07, "isotope": "17O", "quadrupole_coupling_size_MHz": 8.4, "highest_NQR_line_MHz": 2.52}, "O16": {"Vzz_1e21_V_per_m2": 14.0, "asymmetry": 0.2, "isotope": "17O", "quadrupole_coupling_size_MHz": 8.68, "highest_NQR_line_MHz": 2.58}, "O17": {"Vzz_1e21_V_per_m2": 15.4, "asymmetry": 0.08, "isotope": "17O", "quadrupole_coupling_size_MHz": 9.52, "highest_NQR_line_MHz": 2.85}, "O18": {"Vzz_1e21_V_per_m2": 14.6, "asymmetry": 0.28, "isotope": "17O", "quadrupole_coupling_size_MHz": 9.05, "highest_NQR_line_MHz": 2.67}, "O19": {"Vzz_1e21_V_per_m2": 14.2, "asymmetry": 0.18, "isotope": "17O", "quadrupole_coupling_size_MHz": 8.81, "highest_NQR_line_MHz": 2.63}, "O20": {"Vzz_1e21_V_per_m2": 14.2, "asymmetry": 0.06, "isotope": "17O", "quadrupole_coupling_size_MHz": 8.8, "highest_NQR_line_MHz": 2.64}, "O21": {"Vzz_1e21_V_per_m2": 11.3, "asymmetry": 0.13, "isotope": "17O", "quadrupole_coupling_size_MHz": 6.99, "highest_NQR_line_MHz": 2.09}, "O22": {"Vzz_1e21_V_per_m2": 11.1, "asymmetry": 0.05, "isotope": "17O", "quadrupole_coupling_size_MHz": 6.89, "highest_NQR_line_MHz": 2.07}, "O23": {"Vzz_1e21_V_per_m2": 11.2, "asymmetry": 0.16, "isotope": "17O", "quadrupole_coupling_size_MHz": 6.93, "highest_NQR_line_MHz": 2.07}, "O24": {"Vzz_1e21_V_per_m2": 14.0, "asymmetry": 0.12, "isotope": "17O", "quadrupole_coupling_size_MHz": 8.66, "highest_NQR_line_MHz": 2.59}}}, "ground_state": {"method": "r²SCAN+U", "program": "dft", "energy_above_hull_meV_per_atom": 18, "magnetic_order": "ferromagnetic", "kind_of_order_is_decided_in_this_method": false}, "notes_on_the_results": {"notes": ["By Löwdin's projections, V1's d orbitals hold 3.05 electrons, and dxy + dx²−y² − (dxz + dyz)/2 − dz² is +0.58, with z along the axis of Vzz; V2's d orbitals hold 3.08 electrons, and dxy + dx²−y² − (dxz + dyz)/2 − dz² is +0.56, with z along the axis of Vzz; V3's d orbitals hold 3.04 electrons, and dxy + dx²−y² − (dxz + dyz)/2 − dz² is +0.52, with z along the axis of Vzz. These counts move charge from anions to cations, so they compare only between sites with like neighbours, and to about 0.03 electron. A positive imbalance makes Vzz more positive, but uneven p orbitals, which aren't counted, often outweigh it.", "Where the asymmetry is near 1, Vzz's sign and axis say little.", "The remaining notes are on the crystal's structure and ground state.", "The crystal's relaxation began in space group R3 with 33 atoms in the primitive cell, and didn't keep that symmetry.", "The crystal lies 18 meV per atom above another structure of this formula, one from the Materials Project in space group Pbca.", "The magnetic order is undecided, since the lowest states are too close to rank with confidence.", "The gap depends on the order: in r²SCAN+U and on the same k-points, another state, with opposed spins and no net moment, has a gap that is 0.11 eV wider.", "The electrons with a U may settle in several states, and this is the lowest that a search found in this cell."]}, "run_times": {"this_property": ["r²SCAN+U single point with electric field gradients (33 atoms, 120 k-points, spin-polarised): 2.1 min on 16 vCPUs (AMD EPYC).", "r²SCAN+U single point (33 atoms, 120 k-points, spin-polarised): 2.6 min on 16 vCPUs (AMD EPYC).", "Together these used 77 vCPU-minutes."]}}